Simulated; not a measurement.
{"formula": "K2MgH4", "space_group": "I4/mmm", "property": "point defect", "of": {"defect": "interstitial K"}, "method": {"name": "r²SCAN supercell at one k-point, searched from several starting structures in PBEsol, corrected for its size, and set against HSE06's band edges", "program": "VASP 6.6.1, with our DFT code for the band edges and the permittivity, and pydefect 0.10.1 for the correction"}, "notes": ["Charges from +1 to −1 were calculated, in a supercell of 63 atoms whose images lie 10.9 Å apart. There, at one mean-value k-point, away from Γ, VASP relaxed six defect structures with PBEsol, and then, with r²SCAN, the best at each charge that the defect held. A relaxation stops, often at its first step in the second functional, once it is predicted to gain under 4 meV more in the first or 8 meV in the second, and that gain is counted. One that runs out of steps may have up to 50 meV left. The size correction (after Kumagai and Oba) uses a static permittivity of 6.4 to 7.6 by axis.", "The remaining notes are on the crystal's structure and ground state.", "The gap in r²SCAN is typically 20 to 30% too narrow, by our tests."], "caution": "Some of these results are doubtful; see the notes after them.", "structure": {"cell": {"a": 4.009, "c": 13.529}, "sites": [["K", "4e", 0, 0, 0.3558], ["Mg", "2a", 0, 0, 0], ["H", "4c", 0, 0.5, 0], ["H", "4e", 0, 0, 0.1479]], "relaxed_in": "r²SCAN", "starting_structure": "a measured one, of the deuterated compound, from the Crystallography Open Database"}, "values": {"host_band_gap_eV": 4.51, "stable_charges": [1, 0], "transition_levels": [{"charges": "+1/0", "above_valence_band_eV": 4.15, "below_conduction_band_eV": 0.36, "kind": "probably a shallow donor"}], "formation_energy_with_fermi_level_at_valence_band_top_eV": {"+1": -0.69, "0": 3.46}, "formation_energy_with_fermi_level_in_mid_gap_eV": 1.57, "growth_for_these_energies": {"chemical_potentials_from_elements_at_0_K_eV": {"K": 0.0}, "in_equilibrium_with": ["elemental K", "elemental Mg"]}, "unpaired_electrons": {"+1": 0, "0": 1}}, "ground_state": {"method": "r²SCAN", "program": "our DFT code", "energy_above_hull_meV_per_atom": 0, "magnetic_order": "none"}, "notes_on_the_results": {"notes": ["Aligned by the mean electrostatic potential, HSE06's valence-band top lies 0.38 eV below r²SCAN's, and its conduction-band bottom 0.13 eV above r²SCAN's, whose gap is 4.00 eV with the supercell's settings. Unless it is said below, a deep level stays put while those edges move, so its depth changes by that edge's shift.", "At a charge of 0 the electron has a wide orbital made of the band's own states, so that electron's energy is counted from the conduction-band bottom, and moves with it from r²SCAN to HSE06.", "At a charge of +1, it has 4 H at 2.49 Å and 4 K at 2.84 Å. At a charge of 0, with one unpaired electron and 53% of the atoms' spin on five K, it has 4 H at 2.51 Å and 4 K at 2.85 Å.", "By these energies the crystal can't form from H₂ at 1000 K and 1 bar (−0.71 eV for H), so the growth that needs the least of that gas is taken, whether or not it is the best.", "The following capture's numbers are only for information, and aren't settled, since a carrier has a wide orbital, which so small a cell confines. At a charge of 0 the defect can capture a hole from the valence-band top, which frees 4.15 eV. The atoms then move, by 0.7 amu^½ Å in mass-weighted distance, and give 0.36 eV to phonons, so the emission peaks at 3.79 eV. Of that relaxation, 0.33 eV is the correction for the cell's size, mostly for the ions' polarisation beyond it. The motion and its forces are only those within the cell. They relax too little within the cell for the phonons' energy to be told from noise, but by a classical estimate the band is 0.32 eV wide at half its height at 300 K. As it came, that energy is 75 meV, for a Huang–Rhys factor of 4.8, which is only for information. The two states' parabolas cross 10.1 eV up, which is the classical barrier to capture without light. Any error in HSE06's gap passes into these energies.", "With the Fermi level at the valence-band top, the formation energy is 8.21 eV at a charge of −1. By these runs that charge is never stable, and in a larger cell the defect may not keep it.", "With the Fermi level less than 0.69 eV above the valence-band top its energy is below zero, so it would form until it had pushed the Fermi level back.", "The level (+1/0) is probably shallow, since nearly all of its depth is the correction for the cell's size. Only its likeliest places were calculated, so a lower one may have been missed. Only the nearest neighbours are listed, so longer bonds may be left out. HSE06 often makes so wide a gap too narrow, by a few tenths of an eV or, in the widest, by over 2 eV, so levels may lie further from one edge or both than is given, and one just inside the true gap may be missed. The edges' error also passes into the formation energies of charged states, and of those with a shallow or localised carrier."], "on_the_method": {"known_error": "This sort of defect wasn't checked systematically, but donors' levels deeper than 0.1 eV were 0.4 eV from measured ones on average, and anion vacancies' 0.6 eV; formation energies were 0.5 eV off for Schottky and Frenkel pairs, nearly all in halides, and a like calculation of neutral oxygen vacancies was 0.8 eV off."}}, "run_times": {"this_property": ["Our DFT code, r²SCAN single point (7 atoms, 100 k-points): 4 s on 4 vCPUs (AMD EPYC).", "Our DFT code, HSE06 single point with band energies (7 atoms, 75 k-points, bands at 5 k-points): 17 s on 16 vCPUs (AMD EPYC).", "Our DFT code, r²SCAN single point with band energies (7 atoms, 147 k-points, bands at 4 k-points): 4 s on 4 vCPUs (AMD EPYC).", "Our DFT code, r²SCAN DFPT Γ-point phonons, permittivity and Born charges with their ground state (7 atoms, 100 k-points, further k-points of its own for the field's response): 17 s on 4 vCPUs (AMD EPYC).", "pydefect, finite-size charge corrections, 9 runs: 2 to 3 s each on 4 vCPUs, summing to 20 s.", "Its runs, timed or not, include those on the perfect crystal, and any on an element, but not those behind its hull of competing phases."]}}